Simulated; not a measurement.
{"formula": "SrSn2F11", "space_group": "Cmmm", "property": "relaxed structure and formation energy", "method": {"name": "r²SCAN", "program": "dft", "known_error": "On oxides and halides in our tests, it missed measured formation enthalpies by 0.07 eV per atom and volumes by 1% on average. Its competing phases and elements may have used any of our builds. Put on one zero, their energies agreed within 0.13 meV per atom in nine of ten, but about one magnetic run in fifty ended in another state."}, "notes": ["A learned potential took the relaxation's first steps, and DFT finished it. No distortion of lower symmetry was looked for, except any that an order of spins or orbitals brings, so the crystal may be unstable against one.", "The values with spin–orbit coupling rest on a further run, with no atom moved and the spins started along c. All the others leave it out.", "The hull is built from a list of measured and predicted phases of these elements, in the same method. Most of those were relaxed by a learned potential and then loosely by DFT, which in a few left the potential's cell as it was.", "A label such as F1 counts that element's sites, in the structure's order.", "The formation energy is relative to fcc Sr (ferromagnetic in r²SCAN, unlike the real metal; the moments lower that metal by about 8 meV per Sr atom), grey Sn and F₂ molecules.", "Our list of phases has no other structure of this formula, so none was compared.", "Where the moments lie on non-metals, the gap in r²SCAN can be far narrower than a hybrid functional's.", "r²SCAN can choose the wrong magnetic order, or give one to a crystal that really has none."], "caution": "Some of these results are doubtful; see the notes after them.", "structure": {"cell": {"a": 7.819, "b": 11.157, "c": 5.564}, "sites": [["Sr", "2a", 0, 0, 0], ["Sn", "4f", 0.25, 0.25, 0.5], ["F", "2c", 0.5, 0, 0.5], ["F", "4j", 0, 0.3065, 0.5], ["F", "16r", 0.1865, 0.1342, 0.2555]], "relaxed_in": "r²SCAN", "before_relaxation": {"source": "a calculated one from the Alexandria database", "space_group": "Ibam", "cell": {"a": 7.98, "b": 10.275, "c": 11.287}, "sites": [["Sr", "4a", 0, 0, 0.25], ["Sn", "8j", 0.1435, 0.3137, 0], ["F", "4d", 0.5, 0, 0], ["F", "8j", 0.1198, 0.7091, 0], ["F", "16k", 0.1052, 0.1852, 0.1298], ["F", "16k", 0.2459, 0.0804, 0.3747]]}}, "values": {"formation_energy_eV_per_atom": -2.805, "energy_above_hull_meV_per_atom": 41, "cohesive_energy_eV_per_atom": 4.09, "band_gap_eV": 2.48, "gap_is_direct": true, "least_direct_gap_eV": 2.48, "density_g_per_cm3": 3.65, "volume_Å3_per_atom": 17.34, "magnetic_order": "ferromagnetic", "kind_of_order_is_decided_in_this_method": false, "net_moment_μB_per_formula_unit": 1.0, "formation_energy_with_spin_orbit_eV_per_atom": -2.801, "band_gap_with_spin_orbit_eV": 2.48, "dimensions_of_bonding": 3, "is_polar": false, "nearest_neighbours_Å": {"Sn–F": 1.94, "F–F": 2.16, "Sr–F": 2.53}, "neighbours": {"Sr": "8 F at 2.53 Å [SrF₈ cube]", "Sn": "6 F (4 at 1.94 and 2 at 2.05 Å) [SnF₆ octahedron]", "F1": "2 F at 2.16 Å (180° apart)", "F2": "2 Sn at 2.05 Å (144° apart)", "F3": "1 Sn at 1.94 Å and 1 Sr at 2.53 Å"}, "shortest_distances_of_other_pairs_Å": {"Sn–Sn": 3.91}, "lowest_mixture_of_other_formulas": [{"formula": "SrSnF6", "space_group": "P4_2/m", "share_of_atoms": 0.571, "formation_energy_eV_per_atom": -3.335, "structure_is_from": "our own calculations"}, {"formula": "SnF4", "space_group": "I4/mmm", "share_of_atoms": 0.357, "formation_energy_eV_per_atom": -2.623, "structure_is_from": "the Materials Project"}, {"formula": "F2", "space_group": "C2/c", "share_of_atoms": 0.071, "formation_energy_eV_per_atom": -0.048, "structure_is_from": "the Materials Project"}], "energy_above_that_mixture_meV_per_atom": 41}, "notes_on_the_results": {"notes": ["The lowest orders that were compared lie within 1 meV per magnetic atom of each other, so in this method the crystal would order only below about 10 K, if at all, unless other pairs of spins couple more strongly.", "The crystal's relaxation moved far from the starting structure.", "The crystal's relaxation began in space group Ibam with 28 atoms in the primitive cell, and ended within 0.03 Å of the higher symmetry of space group Cmmm.", "Through its 8 F, Sr shares corners with 8 Sn. Through its 6 F, Sn shares corners with 4 Sr and 2 Sn (Sn–F–Sn 144°).", "The magnetic order is undecided, since the lowest states are too close to rank with confidence.", "The band gap is direct, at the zone-boundary point k = (0, 1, 0). Both edges of the gap belong to the minority spin. Here k is in the reciprocal axes of the conventional cell."]}, "run_times": {"relaxation_and_ground_state": ["The learned potential PET-MAD, first guess at the structure, which DFT may not use (28 atoms): 22 s on 4 vCPUs (AMD EPYC).", "r²SCAN single point, 5 runs (28 atoms): from 10 s (16 k-points, light settings) to 25 s (3×3×3 k-mesh, spin-polarised) on 4 vCPUs (AMD EPYC), summing to 87 s.", "r²SCAN single point, 13 runs (spin-polarised): from 9 s (28 atoms, 45 k-points, light settings) to 25 s (56 atoms, 32 k-points, light settings) on 16 vCPUs (AMD EPYC), summing to 3.0 min.", "r²SCAN relaxation, 7 runs (spin-polarised): from 15 s (28 atoms, 3×3×3 k-mesh, 4 steps) to 83 s (28 atoms, 96 k-points, 16 steps) on 16 vCPUs (AMD EPYC), summing to 4.2 min.", "r²SCAN single point with band energies, 3 runs (14 atoms, 180 k-points, spin-polarised): from 9 s (bands at 6 k-points) to 16 s (bands at 59 k-points) on 16 vCPUs (AMD EPYC), summing to 39 s.", "r²SCAN single point with band energies (14 atoms, 24 k-points, bands at 14 k-points, spin-polarised): 13 s on 4 vCPUs (AMD EPYC).", "r²SCAN+SOC single point with band energies (14 atoms, 24 k-points, bands at 14 k-points): 7 s on 16 vCPUs (AMD EPYC).", "Together these used 2.3 vCPU-hours."]}}